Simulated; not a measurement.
{"film": "amorphous In–Ga oxide (In:Ga = 2:1)", "defect": "an oxygen vacancy", "method": "Plane-wave PAW DFT in VASP 6.6.1, with the potentials In_d, Ga_d_GW, Zn, O and H, at 450 eV, in a periodic amorphous cell of about 72 metal atoms, made self-consistent at the one k-point (¼, ¼, ¼). Each run begins with a rough one in PBEsol, which in a charged cell gives a BRMIX warning, as it starts from neutral atoms. Every run is a single point at a structure that r²SCAN relaxed in our DFT code, in a cell that a learned potential had quenched. A defect's structure is a minimum from a search about one site. It needn't be the lowest there, nor its charge the stable one. The cell has one defect for about 100 O, and a uniform background cancels any charge. Its O are matched to the perfect film's by the least movement, which also names any vacant site, and a distance from the defect is from the nearest of that site and its H. The O K edge is the absorption of X-rays by one O's 1s electron, in the dipole approximation, as the mean of three polarisations. The cell is made self-consistent, without spin, with a whole 1s electron or half of one taken from that O and from the cell, in the meta-GGA r²SCAN or LAK. With that density held, the empty levels are found at four special k-points. A line's energy is its level, plus the cost in total energy of the whole hole in the same functional, plus one constant for each method, which puts crystalline ZnO's highest peak at 537.6 eV, the median of seven published spectra, which span 1.1 eV. Lines are Gaussians, 1 eV wide at half height, and there are no vibrations or excitations of a second electron. Everything is for 528 to 548 eV. The edge is where the cross-section first reaches 0.25 Mb, the mean energy is weighted by it, and a peak is a maximum that stands out by 3% of the highest. An initial-state shift is the depth of r²SCAN's 1s level with no hole, less the mean in the perfect cell. For that, the levels of the half of the atoms that lie furthest from the defect are aligned with the perfect cell's. The O is the hydroxyl's, or at a vacancy the one within 4 Å whose level the vacancy changes most, up or down. It's compared with the O at the same site of the perfect film. A film's spectrum would be the mean over all its O. The initial-state shifts aren't corrected for the charged defect's periodic images or background. In, Ga and Zn count as bonded to O within 2.65, 2.35 and 2.5 Å, and to H within 2.45, 2.2 and 2.25, and H to O within 1.3.", "film's_making": "The film is modelled by 8 cubic, periodic and stoichiometric cells of 180 atoms, with no surface and no hydrogen of their own. A learned potential cooled each from a melt, at 10 K/ps from 1,900 to 700 K, at no pressure. r²SCAN relaxed the cells to zero pressure, though a cube keeps a shear stress of about 1 GPa, and aged them: it put a vacancy (neutral, and +2) or a proton at each O, or a hydride beside each metal atom, relaxed, undid that and relaxed again, and kept any form that was over 0.04 eV lower with no O–O or metal–metal bond. A wider search can still find lower ones. A sputtered or ALD film isn't made so, and its structure may differ.", "known_errors": "At three sites in r²SCAN with a whole hole, a 3×3×3 mesh in place of the four k-points changed the cross-section by 1% on average, and moved the edge and peaks by at most 0.1 eV, though a faint peak can come or go. No larger cell was tried, and no second code has repeated a spectrum.", "lab_check": "Six measured peaks of crystalline β-Ga₂O₃, In₂O₃ and Mg(OH)₂ were compared with our nearest ones. On the scale that we had fixed beforehand, from the highest peaks of ZnO and MgO, r²SCAN's with a whole hole were 1.0 eV off on average, or 30% of the peaks' spacing, which misses our bar of 15%. That matched different peaks of MgO, so after seeing the spectra we set the scale here on ZnO alone. On it the miss is 0.5 eV (15%) with a whole hole in either functional, which is no fresh test. Half a hole does as well on the oxides, but gives no separate first peak in the hydroxide. The heights weren't checked, and we found no measured spectrum of a film like these or of a defect.", "series": "O K edges: oxygen vacancies in amorphous In–Ga oxide (In:Ga = 2:1)", "cell": {"name": "cell 5, site 160", "atoms_with_no_defect": "In48 Ga24 O108", "side_Å": 13.2, "film's_density_g/cm³": 6.44}, "charge": "+2", "metals_about_the_vacant_site_in_the_perfect_film": "In3Ga", "atoms_within_4_Å_of_the_defect_or_described_below,_by_their_numbers_in_this_cell,_xyz_in_Å": "the vacant site: 0.00 0.00 0.00; O 118: -0.02 -0.57 2.24; O 97: 0.35 -2.30 0.23; In 2: 0.09 1.60 -1.78; Ga 64: 1.56 0.33 1.88; In 20: -1.49 -1.71 1.11; In 32: 1.33 -1.63 -1.49; O 114: 1.70 0.33 -2.01; O 99: -2.70 -0.54 -0.32; O 172: 2.72 0.03 0.53; O 89: -1.66 2.12 -0.70; O 78: 1.50 2.81 -0.72; O 171: -0.74 0.16 -3.21; Ga 48: -3.12 1.19 -0.03; O 157: 1.35 2.13 2.25; In 40: 3.29 1.43 -0.98; O 142: -0.47 -2.98 -2.34; O 178: -2.58 -0.95 2.86; In 26: 0.71 3.80 0.94", "about_this_form": ["The perfect film here is a lower form of the cell, to which the search for this defect led.", "The film doesn't go back once this defect is undone, so its changes include a lasting rearrangement."], "O": "atom 89", "is": "the most changed O within 4 Å", "neighbours_(and_how_many_O_each_metal_has)": "Ga at 1.86 Å (4 O), In at 2.11 Å (5 O), In at 2.11 Å (6 O)", "from_the_defect_Å": 2.78, "in_the_perfect_film": "Ga at 1.87 Å (4 O), In at 2.10 Å (6 O), In at 2.13 Å (6 O)", "moved_from_there_Å": 0.38, "initial-state_shift_in_r²SCAN_eV": 0.42, "of_which_the_change_from_the_perfect_film_eV": 0.57, "absorption_in_the_perfect_film": {"cross-section_in_Mb_at_every_0.5_eV_from_528_eV": {"r²SCAN, whole hole": "0.00 0.00 0.00 0.00 0.00 0.02 0.06 0.15 0.29 0.46 0.68 0.94 0.92 0.71 0.67 0.82 0.88 0.75 0.73 0.87 0.87 0.76 0.72 0.66 0.54 0.48 0.54 0.57 0.48 0.39 0.39 0.37 0.31 0.30 0.30 0.28 0.26 0.25 0.27 0.30 0.31", "r²SCAN, half a hole": "0.00 0.00 0.00 0.00 0.02 0.05 0.11 0.20 0.30 0.42 0.65 0.82 0.77 0.72 0.80 0.92 0.87 0.78 0.90 1.05 1.02 0.95 0.94 0.85 0.71 0.70 0.79 0.74 0.59 0.54 0.50 0.44 0.41 0.39 0.35 0.32 0.29 0.29 0.32 0.33 0.33", "LAK, whole hole": "0.00 0.00 0.00 0.00 0.00 0.02 0.06 0.15 0.29 0.45 0.67 0.92 0.89 0.71 0.70 0.82 0.84 0.71 0.71 0.85 0.83 0.72 0.69 0.64 0.52 0.46 0.51 0.57 0.51 0.41 0.39 0.36 0.31 0.30 0.29 0.27 0.25 0.25 0.26 0.29 0.30"}, "peaks_in_eV_(and_Mb)": {"r²SCAN, whole hole": "533.7 (0.97), 535.8 (0.89), 537.7 (0.90), 541.4 (0.58)", "r²SCAN, half a hole": "533.6 (0.82), 535.6 (0.93), 537.6 (1.06), 541.1 (0.79)", "LAK, whole hole": "533.7 (0.95), 535.8 (0.86), 537.7 (0.87), 541.5 (0.57)"}, "edge_eV": {"r²SCAN, whole hole": 531.86, "r²SCAN, half a hole": 531.77, "LAK, whole hole": 531.87}, "mean_energy_eV": {"r²SCAN, whole hole": 538.39, "r²SCAN, half a hole": 538.7, "LAK, whole hole": 538.38}}, "absorption_with_the_defect": {"cross-section_in_Mb_at_every_0.5_eV_from_528_eV": {"r²SCAN, whole hole": "0.00 0.00 0.00 0.00 0.00 0.01 0.06 0.16 0.37 0.61 0.80 0.97 1.03 0.81 0.62 0.60 0.68 0.70 0.62 0.63 0.76 0.84 0.75 0.61 0.52 0.48 0.47 0.51 0.54 0.51 0.43 0.36 0.30 0.27 0.27 0.29 0.32 0.34 0.34 0.37 0.40", "r²SCAN, half a hole": "0.00 0.00 0.00 0.00 0.01 0.04 0.10 0.23 0.37 0.51 0.70 0.94 1.00 0.90 0.83 0.78 0.79 0.71 0.63 0.74 0.92 0.99 0.91 0.79 0.68 0.61 0.64 0.68 0.70 0.65 0.55 0.44 0.35 0.33 0.33 0.35 0.37 0.37 0.40 0.44 0.43", "LAK, whole hole": "0.00 0.00 0.00 0.00 0.00 0.02 0.08 0.19 0.41 0.62 0.79 0.95 0.99 0.78 0.62 0.62 0.69 0.67 0.59 0.60 0.72 0.79 0.71 0.58 0.51 0.47 0.46 0.49 0.52 0.50 0.43 0.36 0.30 0.26 0.27 0.29 0.32 0.34 0.34 0.35 0.38"}, "peaks_in_eV_(and_Mb)": {"r²SCAN, whole hole": "533.8 (1.04), 536.3 (0.71), 538.5 (0.84), 542.0 (0.54)", "r²SCAN, half a hole": "533.8 (1.01), 538.4 (1.00), 541.9 (0.70)", "LAK, whole hole": "533.8 (1.00), 536.1 (0.70), 538.4 (0.79), 542.1 (0.52)"}, "edge_eV": {"r²SCAN, whole hole": 531.74, "r²SCAN, half a hole": 531.57, "LAK, whole hole": 531.65}, "mean_energy_eV": {"r²SCAN, whole hole": 538.48, "r²SCAN, half a hole": 538.74, "LAK, whole hole": 538.44}}, "change_from_the_perfect_film_eV": {"edge": {"r²SCAN, whole hole": -0.12, "r²SCAN, half a hole": -0.2, "LAK, whole hole": -0.21}, "mean energy": {"r²SCAN, whole hole": 0.1, "r²SCAN, half a hole": 0.04, "LAK, whole hole": 0.07}}, "run_times": ["r²SCAN ground state, with core levels and field gradients, in VASP, 2 runs (179 to 180 atoms): 646 to 797 s each on 16 vCPUs (AMD EPYC).", "r²SCAN single point with a core hole, and its absorption at that density, in VASP, 2 runs (179 to 180 atoms): 3,378 to 3,427 s each on 16 vCPUs (AMD EPYC, Intel Xeon).", "r²SCAN single point with half a core hole, and its absorption at that density, in VASP, 2 runs (179 to 180 atoms): 2,061 to 3,878 s each on 16 vCPUs (AMD EPYC).", "LAK single point with a core hole, and its absorption at that density, in VASP, 2 runs (179 to 180 atoms): 2,480 to 2,489 s each on 16 vCPUs (AMD EPYC, Intel Xeon).", "LAK ground state, with core levels and field gradients, in VASP, 2 runs (179 to 180 atoms): 782 to 1,422 s each on 16 vCPUs (AMD EPYC, Intel Xeon)."]}